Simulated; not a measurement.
{"formula": "NdNiSn", "space_group": "Pnma", "property": "Mössbauer parameters", "of": {"nucleus": "119Sn"}, "method": {"name": "r²SCAN", "program": "our DFT code", "known_error": "In our tests its isomer shifts missed 27 measured ones by 0.12 mm/s on average, and its splittings were typically a quarter off, and too large for tin(II)."}, "notes": ["The parameters are for atoms at rest. Velocities are for the γ ray of 23.87 keV. The splitting has the sign of eQVzz, for the excited level's tabulated quadrupole moment Q of −132 mb (Stone, IAEA, INDC(NDS)-0833, 2021).", "The isomer shift is against CaSnO₃ or SnO₂, from the density at the nucleus by a straight line that is fitted to the measured shifts of 27 sites. How well it ranks similar crystals hasn't been tested. Any hyperfine field from the 4f moments of Nd is left out.", "Spin–orbit coupling is left out, which can move the gradients at and beside Sn. In our tests it moved some heavy elements' by next to nothing, and Bi's in Bi₂Se₃ by over half.", "The remaining notes are on the crystal's structure and ground state.", "Nd is calculated as trivalent, with its 4f electrons held in the core, so their moment and levels are left out. Its PAW file is pslibrary's, regenerated with an added f projector that was set by agreement with VASP.", "The ground state's values with spin–orbit coupling are our DFT code's without it, plus the changes that VASP finds in r²SCAN, since our DFT code can't add it with our PAW files that hold 4f electrons in the core."], "caution": "The crystal's structure or ground state is in some doubt; see the notes after the results.", "values": {"sites": {"Sn": {"isomer_shift_mm_per_s": 1.72, "quadrupole_splitting_mm_per_s": -0.53, "Vzz_1e21_V_per_m2": 6.33, "asymmetry": 0.32, "Vzz_axis": "at 84° to its shortest bond (to Ni)"}}}, "structure": {"cell": {"a": 7.492, "b": 4.571, "c": 7.597}, "sites": [["Nd", "4c", -0.021, 0.25, 0.1968], ["Ni", "4c", 0.1875, 0.25, 0.5824], ["Sn", "4c", 0.3153, 0.25, 0.9089]], "relaxed_in": "r²SCAN", "starting_structure": "a measured one from the Crystallography Open Database"}, "ground_state": {"method": "r²SCAN", "program": "our DFT code", "energy_above_hull_meV_per_atom": 0, "magnetic_order_without_4f_moments": "none"}, "notes_on_the_results": {"notes": ["By Löwdin's projections, Sn's valence shell holds 1.38 s and 3.19 p electrons, of which the p orbital along the axis of Vzz holds 1.03 electrons, and the two across it 1.08 each on average. These counts move charge from anions to cations, so they compare only between sites with like neighbours, and to about 0.03 electron. In our tests an imbalance of under 0.2 electron followed the gradient poorly. In a few test crystals an s electron was worth about +3.6 mm/s of shift, and a p electron −0.4.", "The remaining notes are on the crystal's structure and ground state.", "Learned potentials relaxed some other structures of this formula and put them higher, and DFT didn't calculate them, so one may still be lower."]}, "run_times": {"this_property": ["Our DFT code, r²SCAN single point with electric field gradients, 2 runs (12 atoms): 12 s (350 k-points) and 27 s (720 k-points) on 16 vCPUs (AMD EPYC).", "Our DFT code, r²SCAN single point (12 atoms, 350 k-points): 17 s on 16 vCPUs (AMD EPYC).", "Together these used 15 vCPU-minutes."]}}